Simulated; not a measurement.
{"fragment": "Mo(CH3C(CH2)(CH3)N)((CH3)3CN)", "formula": "MoC8H17N2", "face": "Mo₅Si₃(110)", "about": "Part of a network of reactions for the thermal atomic layer deposition of Mo5Si3 on itself. The slab was cut from the crystal at rev-vdW-DF2's lattice (a = 9.661, c = 4.905 Å), and is 6.8 Å thick, with its lowest 39% of atoms held and Si outermost. In rev-vdW-DF2 it had the lowest surface energy of 18 endings of 3 low-index faces that aren't polar, each in its smallest cell, at chemical potentials midway between those of the film's equilibria with its two neighbouring solids. In rev-vdW-DF2's tests of this slab with Cl, CO and an adatom, a finer k-mesh than the energies' moved an energy of adsorption by up to 0.01 eV (0.7%), a wider cell (where the site was the same) by 0.010 eV (0.5%), and more held layers by 0.11 eV (5.8%), where the percentages are of those energies' mean size.", "method": "Plane-wave PAW DFT. rev-vdW-DF2 made the structures and vibrations, from starts that learned potentials proposed, and r²SCAN+rVV10, optB88-vdW and RPBE are single points on those structures. optB88-vdW is close kin to rev-vdW-DF2, so their agreement shows little, and RPBE has no dispersion, so it binds large fragments too weakly. A star marks what is adsorbed. Each fragment is alone in its cell on a clean face, where a film that grows is crowded and rough. Energies are electronic, with no zero-point energy unless they say so. The slab is Mo50Si40, with its lowest 35 atoms held, in a cell of 1.68 nm² by 25 Å, with a dipole correction. Its k-mesh is 2×2 shifted for structures and 3×3 shifted for energies, which are extrapolated from a Gaussian smearing of 0.2 eV. Each energy had a search for lower electronic states. rev-vdW-DF2's also tested for a magnet, and the other methods have spin only where it found one. Free molecules and solids were relaxed in rev-vdW-DF2 too, in cells and meshes of their own, and each method has one cutoff for them and the slab. Atoms count as bonded within 1.22 times the sum of their covalent radii plus 0.1 Å, and hollows of different stacking aren't told apart. Wavenumbers are with the slab held still, so by the reduced mass the stretch of a bond to one of its atoms is too low, by up to about half where that atom is much the lighter.", "search": "The learned potential PET-MAD relaxed 112 starts, which were made by docking it at random sites. It then tried 96 changes to the lowest. Another learned potential relaxed 144 more starts. DFT relaxed 3 of the proposed structures.", "known_errors": ["Against 9 binding energies of H, O and small molecules on Ru, Rh and Ir, derived from measurements, the mean absolute error was 0.33 eV (29% of the mean size) in rev-vdW-DF2, 0.49 (43%) in r²SCAN+rVV10, 0.33 (29%) in optB88-vdW and 0.29 (25%) in RPBE. In rev-vdW-DF2, all of them were too strong. RPBE's error is mostly that of NH₃ and two alkanes, which it binds too weakly or not at all. In rev-vdW-DF2, 7 differences between them of over 0.2 eV (0.61 on average) were 25% off, and 100% had the right sign. So rev-vdW-DF2 missed our pass mark (0.2 eV and 25%, with differences under 50% off and 85% right in sign). Trends between faces are barely tested. No measured case had a halogen, a precursor or a large ligand, or was on Mo or a compound.", "In all 26 whole reactions that were checked against tabulated enthalpies (of metal halides, carbonyls and RuO₄), all four methods put the way from the gaseous precursor to the film too far uphill, by a mean 1.6 to 1.9 eV a molecule (47% to 57% of the mean size). Their spread doesn't show this error, and how it's shared among the steps is unknown.", "A random 75 early fragments were searched again, about three times as hard and from another seed. In rev-vdW-DF2 that found a state over 0.1 eV lower (3% of a mean formation energy) in 6 of them, by at most 0.8 eV. The larger ones among them had had about 50 to 65 starts on PET-MAD, where later ones have 112."], "first_starts_that_became_something_else_on_PET-MAD": {"Mo(cyclo[C(CH3)2CH2N])((CH3)3CN)*": 12, "Mo(CH3C(CH2)(CH3)N)* + (CH3)3CN*": 1, "Mo((CH3)3CN)N* + CH3C(CH2)CH3*": 1}, "formation_energy_eV": {"reaction": "Mo(solid) + 8 CH4(g) + 2 NH3(g) → Mo(CH3C(CH2)(CH3)N)((CH3)3CN)* + 10.5 H2(g)", "rev-vdW-DF2": 4.22, "r²SCAN+rVV10": 4.88, "optB88-vdW": 4.04, "RPBE": 7.88, "range": "3.84 eV, 73% of their mean size (0.84 eV without RPBE)", "signs": "agree"}, "in_rev-vdW-DF2": {"bonded": "Mo to 3 Mo and 3 Si; C to 1 Si; N to 1 Mo and 1 Si; N to 2 Mo", "bonds_to_the_slab_Å": {"Mo1–Si(s)": [2.34, 2.5, 2.77], "Mo1–Mo(s)": [2.74, 2.94, 3.08], "C2–Si(s)": [1.92], "N14–Si(s)": [1.78], "N14–Mo(s)": [2.31], "N28–Mo(s)": [2.13, 2.14]}, "own_bonds_Å": {"C2–C5": 1.54, "C5–C6": 1.53, "C5–C10": 1.53, "Mo1–N14": 2.11, "C5–N14": 1.49, "C15–C19": 1.53, "C19–C20": 1.54, "C19–C24": 1.54, "Mo1–N28": 2.12, "C19–N28": 1.5}, "bader_charge_e": -2.02, "bader_charges_e": {"Mo1": 0.66, "C2": -0.64, "C5": 0.34, "C6": 0.02, "C10": 0.02, "N14": -1.55, "C15": 0.01, "C19": 0.34, "C20": 0.02, "C24": -0.01, "N28": -1.17}, "work_function_eV": {"clean": 4.94, "with_it": 4.03}, "d_band_centre_of_the_bonded_atoms_when_clean_eV": -0.34, "largest_move_of_a_slab_atom_Å": 0.31, "poses_and_their_eV_above_it_on_the_structures_mesh": [["Mo to 3 Mo and 3 Si; C to 1 Si; N to 1 Mo and 1 Si; N to 2 Mo", 0.0], ["Mo to 3 Mo and 3 Si; C to 1 Si; N to 1 Mo; N to 2 Mo", 0.37], ["Mo to 3 Mo and 3 Si; C to 1 Si; N to 1 Mo and 1 Si", 0.46]], "structure_Å": "Mo1 0.00 0.00 0.67; C2 -4.35 0.01 1.95; H3 -5.06 -0.67 2.44; H4 -4.60 1.03 2.28; C5 -2.89 -0.35 2.30; C6 -2.76 -1.82 2.69; H7 -1.70 -2.09 2.84; H8 -3.16 -2.47 1.90; H9 -3.31 -2.02 3.62; C10 -2.38 0.55 3.44; H11 -3.05 0.46 4.31; H12 -1.37 0.25 3.76; H13 -2.36 1.60 3.13; N14 -2.07 -0.10 1.08; C15 3.97 0.67 2.30; H16 4.72 0.04 1.81; H17 3.98 1.66 1.83; H18 4.25 0.78 3.36; C19 2.58 0.03 2.20; C20 2.58 -1.34 2.89; H21 3.33 -2.00 2.45; H22 1.59 -1.82 2.79; H23 2.80 -1.22 3.96; C24 1.56 0.94 2.91; H25 1.56 1.96 2.50; H26 1.74 0.98 3.99; H27 0.52 0.53 2.83; N28 2.11 -0.15 0.79; Mo(s) -0.78 0.90 -2.02; Si(s) 0.29 -1.43 -1.15; Mo(s) -2.33 -1.27 -0.89; Mo(s) 1.93 1.18 -0.88; Si(s) -0.23 2.42 0.07; Si(s) -2.35 1.30 0.00; Si(s) -4.65 -0.01 0.05; Mo(s) 3.08 -1.21 -0.81"}, "run_times": ["a search for a fragment's poses with the learned potential PET-MAD (118 atoms): 1,321 s on 16 vCPUs (AMD EPYC).", "relaxations with a learned potential, and not DFT (118 atoms): 35 s on one shared H100.", "rev-vdW-DF2 relaxation of a slab, 4 runs (90 to 118 atoms): 49 to 1,959 s each on 16 vCPUs (AMD EPYC, Intel Xeon).", "rev-vdW-DF2 single point on a slab, with a search for lower electronic states, 3 runs (90 to 118 atoms): 79 to 1,398 s each on 16 vCPUs (AMD EPYC, Intel Xeon).", "r²SCAN+rVV10 single point on a slab, with a search for lower electronic states, 2 runs (90 to 118 atoms): 182 to 405 s each on 16 vCPUs (AMD EPYC, Intel Xeon).", "optB88-vdW single point on a slab, with a search for lower electronic states, 2 runs (90 to 118 atoms): 103 to 248 s each on 16 vCPUs (Intel Xeon).", "RPBE single point on a slab, with a search for lower electronic states, 2 runs (90 to 118 atoms): 58 to 86 s each on 16 vCPUs (AMD EPYC).", "rev-vdW-DF2 force constants of an adsorbate by finite differences in the DFT code, 5 runs (118 atoms): 759 to 1,439 s each on 16 vCPUs (AMD EPYC, Intel Xeon)."]}